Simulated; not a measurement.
{"step": "AlBrI* → AlI* + Br*", "face": "γ-TiAl(110)", "about": "Part of a network of reactions for the thermal atomic layer deposition of TiAl on itself. The slab was cut from the crystal at rev-vdW-DF2's lattice (a = 2.808, c = 4.064 Å), and is 8.4 Å thick, with its lowest 57% of atoms held and Al outermost. Its indices are those of the usual four-atom cell, whose a is √2 times that one. In rev-vdW-DF2 it had the lowest surface energy, by only 1 to 3%, of 8 endings of 5 low-index faces that aren't polar, each in its smallest cell, at chemical potentials midway between those of the film's equilibria with its two neighbouring solids. In rev-vdW-DF2's tests of this slab with Cl, CO and an adatom, a finer k-mesh than the energies' moved an energy of adsorption by up to 0.02 eV (1.3%), a wider cell (where the site was the same) by 0.02 eV (1.4%), and more held layers by 0.09 eV (6.0%), where the percentages are of those energies' mean size. The film is taken to be this form of the crystal, though it may grow in another, or be amorphous. The clean slab has no moment in rev-vdW-DF2, but r²SCAN+rVV10 has a magnetic state that is 5 meV an atom lower, which isn't used.", "method": "Plane-wave PAW DFT in our DFT code. rev-vdW-DF2 made the structures and vibrations, from starts that learned potentials proposed, and r²SCAN+rVV10, optB88-vdW and RPBE are single points on those structures. optB88-vdW is close kin to rev-vdW-DF2, so their agreement shows little, and RPBE has no dispersion, so it binds large fragments too weakly. A star marks what is adsorbed. Each fragment is alone in its cell on a clean face, where a film that grows is crowded and rough. Energies are electronic, with no zero-point energy unless they say so. The slab is Al48Ti36, with its lowest 48 atoms held, in a cell of 1.37 nm² by 25 Å, with a dipole correction. Its k-mesh is 2×2 shifted for structures and 3×3 for energies, which are extrapolated from a Gaussian smearing of 0.2 eV. Each energy had a search for lower electronic states. rev-vdW-DF2's also tested for a magnet, and the other methods have spin only where it found one. Wavenumbers are with the slab held still, so by the reduced mass the stretch of a bond to one of its atoms is too low, by up to about half where that atom is much the lighter. Reactants and products are each at their lowest found, and apart, from runs that aren't among those timed here. Atoms count as bonded within 1.22 times the sum of their covalent radii plus 0.1 Å, and hollows of different stacking aren't told apart.", "search": "The learned potential PET-MAD began 18 scans and 40 guesses with the bonds half made, and refined the lowest, which it also tried at 24 other places. Another learned potential climbed from 32 copies of the lowest tops. DFT tried 3 of the lowest paths, and a lower one may exist. Moves between sites and conformers are taken to be faster than the step. One calculator jumped between all these structures, which is the likely cause of any warning on its trajectory's energy.", "known_errors": ["Against 15 barriers of small molecules on Ru, Rh, Ir and NiAl, derived from measurements (three are those of functionals that match molecular beams, one of them RPBE), the mean absolute error was 0.41 eV (46% of the mean size) in rev-vdW-DF2, 0.50 (55%) in r²SCAN+rVV10, 0.35 (39%) in optB88-vdW and 0.16 (18%) in RPBE. On average rev-vdW-DF2 put the 7 from the gas 0.56 eV (77%) too low, the 5 splittings on the surface 0.29 eV (31%) too low and the 3 recombinations 0.28 eV (22%) too high. In rev-vdW-DF2, 29 differences between them of over 0.2 eV (0.87 on average) were 58% off, and 86% had the right sign. So rev-vdW-DF2 missed our pass mark (0.2 eV and 25%, with differences under 50% off and 85% right in sign). RPBE met it. Trends between faces are barely tested. No measured case had a halogen, a precursor or a large ligand, or was on Mo or a silicide.", "In all 26 whole reactions that were checked against tabulated enthalpies (of metal halides, carbonyls and RuO₄), all four methods put the way from the gaseous precursor to the film too far uphill, by a mean 1.6 to 1.9 eV a molecule (47% to 57% of the mean size). Their spread doesn't show this error, and how it's shared among the steps is unknown.", "A random 162 steps were searched again on PET-MAD alone, about three times as hard and from another seed. In rev-vdW-DF2 its top was over 0.1 eV lower (about 14% of a typical barrier) in 24, and that much higher in 11. Only 10 of the lower ones were converged saddles that lead to the products, and those were at most 0.5 eV lower.", "As a test of the program alone, VASP made r²SCAN+rVV10 single points on the same structures for 1099 steps of smaller fragments without spin. Its barriers differed from our DFT code's by a mean 0.004 eV (0.6% of their mean size), and by at most 0.03."], "outcome": "The top is a saddle that was converged on DFT's forces, with a negative curvature along its mode. DFT relaxations from its two sides gave the structures before and after it. Those could stop at 0.05 eV/Å, so either may be a shelf and no true minimum.", "top_above_the_reactants_eV": {"rev-vdW-DF2": 0.3, "r²SCAN+rVV10": 0.34, "optB88-vdW": 0.28, "RPBE": 0.3, "range": "0.06 eV, 20% of their mean size (0.06 eV without RPBE)"}, "reaction_energy_eV": {"rev-vdW-DF2": 0.22, "r²SCAN+rVV10": 0.25, "optB88-vdW": 0.21, "RPBE": 0.18, "range": "0.07 eV, 33% of their mean size (0.04 eV without RPBE)", "signs": "agree"}, "rates": {"about": "By transition-state theory, at kT/h over the highest in free energy of the top and the two sides, with no tunnelling, diffusion or count of equivalent paths. Where two fragments meet, a constant is per site, and is to be multiplied by both coverages. The adsorbate's atoms vibrate harmonically on a rigid slab, with imaginary modes and those under 50 cm⁻¹ raised to that, which understates the entropy of what is loosely bound.", "°C": [200, 300, 400], "forward": {"rev-vdW-DF2_zero_point_change_to_the_top_eV": -0.01, "rev-vdW-DF2_prefactor_over_the_top_at_300_°C_per_s": "2.6e+12", "log10_rate_constant_per_s": {"rev-vdW-DF2": [9.3, 9.8, 10.2], "r²SCAN+rVV10": [8.8, 9.4, 9.9], "optB88-vdW": [9.5, 10.0, 10.3], "RPBE": [9.3, 9.8, 10.2], "range": [0.7, 0.6, 0.4], "range_without_RPBE": [0.7, 0.6, 0.4]}}, "backward": {"rev-vdW-DF2_zero_point_change_to_the_top_eV": 0.0, "rev-vdW-DF2_prefactor_over_the_top_at_300_°C_per_s": "1.6e+12", "log10_rate_constant_per_s": {"rev-vdW-DF2": [11.4, 11.5, 11.7], "r²SCAN+rVV10": [11.2, 11.4, 11.5], "optB88-vdW": [11.5, 11.6, 11.7], "RPBE": [11.0, 11.2, 11.4], "range": [0.5, 0.4, 0.3], "range_without_RPBE": [0.3, 0.2, 0.2]}}}, "in_rev-vdW-DF2": {"apart": {"AlBrI*": "Al to 4 Al and 1 Ti; Br to 1 Al; I to 1 Al", "AlI*": "Al to 4 Al and 1 Ti", "Br*": "Br to 2 Al"}, "along_the_path": {"before": {"eV_against_the_top_on_the_structures_mesh": -0.29, "parting_Al1–Br2_Å": 2.45, "bonded": "Al to 4 Al and 1 Ti; Br to 1 Al; I to 1 Al"}, "top": {"eV_against_the_top_on_the_structures_mesh": 0.0, "parting_Al1–Br2_Å": 3.3, "bonded": "Al to 4 Al and 1 Ti; Br to 1 Al"}, "after": {"eV_against_the_top_on_the_structures_mesh": -0.09, "parting_Al1–Br2_Å": 3.89, "bonded": "Al to 4 Al and 1 Ti; Br to 2 Al"}}, "at_the_top": {"bonds_to_the_slab_Å": {"Al1–Ti(s)": [2.54], "Al1–Al(s)": [2.79, 2.8, 2.88, 2.89], "Br2–Al(s)": [2.45]}, "own_bonds_Å": {"Al1–I3": 2.51}, "bader_charge_e": -1.03, "bader_charges_e": {"Al1": 0.43, "Br2": -0.77, "I3": -0.69}, "work_function_eV": {"clean": 4.29, "with_it": 4.75}, "d_band_centre_of_the_bonded_atoms_when_clean_eV": 1.13, "largest_move_of_a_slab_atom_Å": 0.2, "wavenumbers_cm-1": "41i 17 28 37 78 111 150 198 400", "structure_Å": "Al1 0.00 0.00 1.22; Br2 -1.97 -2.36 2.40; I3 0.58 0.63 3.57; Ti(s) -0.02 -0.13 -1.32; Al(s) -2.17 1.29 0.00; Al(s) 2.16 1.28 -0.01; Al(s) 2.12 -1.52 0.00; Al(s) -2.20 -1.51 0.11"}}, "run_times": ["a search for a fragment's poses with the learned potential PET-MAD (87 atoms): 412 s on 16 vCPUs (AMD EPYC).", "a search for a step's saddles with the learned potential PET-MAD (87 atoms): 435 s on 16 vCPUs (AMD EPYC).", "rev-vdW-DF2 search for a saddle and its ends in our DFT code, with the learned potential PET-MAD choosing the steps, 2 runs (87 atoms): 404 to 479 s each on 16 vCPUs (AMD EPYC, Intel Xeon).", "rev-vdW-DF2 relaxation of a slab in our DFT code (84 atoms): 24 s on 16 vCPUs (AMD EPYC).", "rev-vdW-DF2 single point on a slab in our DFT code, with a search for lower electronic states, 3 runs (84 to 87 atoms): 22 to 427 s each on 16 vCPUs (AMD EPYC, Intel Xeon).", "r²SCAN+rVV10 single point on a slab in our DFT code, with a search for lower electronic states, 2 runs (84 to 87 atoms): 85 to 115 s each on 16 vCPUs (AMD EPYC).", "optB88-vdW single point on a slab in our DFT code, with a search for lower electronic states, 2 runs (84 to 87 atoms): 35 to 59 s each on 16 vCPUs (AMD EPYC, Intel Xeon).", "RPBE single point on a slab in our DFT code, with a search for lower electronic states, 2 runs (84 to 87 atoms): 26 to 87 s each on 16 vCPUs (AMD EPYC, Intel Xeon).", "searches for saddles and their ends with a learned potential, and not DFT (87 atoms): 26 s on one shared H100.", "rev-vdW-DF2 force constants of an adsorbate by finite differences in our DFT code (87 atoms): 565 s on 16 vCPUs (Intel Xeon)."]}